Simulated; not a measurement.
{"formula": "Ni2Si", "space_group": "P6_3/mmc", "property": "phonon spectrum", "method": {"name": "harmonic phonons by finite displacements in r²SCAN", "program": "Our DFT code for the forces and phonopy 4.13 for the interpolation, with our own scripts for the force constants and sums", "known_error": "In our tests of r²SCAN, 11 of 136 crystals with a measured structure had an imaginary mode, and in 7 crystals whose lowest mode was at 20i to 73i cm⁻¹, VASP's lay within 9 cm⁻¹ of it."}, "notes": ["The force constants are from frozen waves at 12 distinct wavevectors, on a superlattice that is at least 15 Å across.", "The electrons are smeared by 0.15 eV, which weakens any anomaly that comes from the Fermi surface.", "The zone's boundary is listed only where a wave doubles the cell.", "In a metal an imaginary mode can depend on the functional: in our test on a compound without moments, one of about 70i cm⁻¹ in r²SCAN was a real 75 in PBEsol.", "The k-points can move a metal's low modes far: in our tests a denser mesh raised one by half in one metal, and made a large imaginary one real in another.", "The dispersion's lines are in the reciprocal axes of the conventional cell, and run from Γ up to the wave that doubles the primitive cell. A point with * is interpolated, which is least sure for the lowest branches, and can make a real mode imaginary.", "A negative frequency is an imaginary one.", "The remaining notes are on the crystal's structure and ground state.", "A real form can lie above another if it is made at high pressure or temperature. DFT can also misrank two forms, as r²SCAN puts rutile above anatase, and hcp Co above bcc."], "caution": "Some of these results are doubtful; see the notes after them.", "values": {"has_imaginary_modes": true, "most_imaginary_frequency_cm-1": -71, "most_imaginary_at": "M", "highest_frequency_cm-1": 421, "optical_frequencies_at_gamma_cm-1": [121, 136, 136, 152, 152, 176, 207, 230, 230, 271, 309, 396, 396, 409, 409], "frequencies_at_zone_boundary_cm-1": {"M": [-71, 35, 106, 146, 152, 153, 175, 177, 205, 207, 231, 245, 257, 311, 376, 390, 392, 411], "A": [82, 82, 82, 82, 146, 146, 204, 204, 204, 204, 242, 242, 254, 254, 401, 401, 401, 401], "L": [87, 87, 92, 92, 188, 188, 190, 190, 222, 222, 236, 236, 268, 268, 383, 383, 403, 403]}, "dispersion_cm-1": {"(ζ, 0, 0)": {"ζ = 0": [0, 0, 0, 121, 136, 136, 152, 152, 176, 207, 230, 230, 271, 309, 396, 396, 409, 409], "ζ = 1/8*": [33, 35, 80, 103, 134, 151, 152, 162, 179, 204, 228, 229, 269, 309, 394, 396, 406, 410], "ζ = 1/4": [44, 50, 79, 133, 135, 152, 168, 187, 194, 199, 221, 229, 263, 310, 388, 395, 399, 411], "ζ = 3/8*": [-53, 44, 94, 140, 151, 161, 165, 180, 204, 211, 229, 234, 259, 311, 379, 393, 393, 411], "ζ = 1/2": [-71, 35, 106, 146, 152, 153, 175, 177, 205, 207, 231, 245, 257, 311, 376, 390, 392, 411]}, "(ζ, ζ, 0)": {"ζ = 0": [0, 0, 0, 121, 136, 136, 152, 152, 176, 207, 230, 230, 271, 309, 396, 396, 409, 409], "ζ = 1/6*": [50, 65, 85, 97, 145, 168, 173, 186, 193, 201, 223, 235, 261, 310, 383, 393, 399, 413], "ζ = 1/4": [-44, 61, 110, 122, 145, 157, 166, 174, 190, 219, 252, 254, 260, 306, 370, 376, 402, 418], "ζ = 1/3*": [-23, -23, 135, 143, 155, 155, 156, 156, 164, 238, 238, 275, 275, 298, 365, 365, 406, 421], "ζ = 1/2": [-71, 35, 106, 146, 152, 153, 175, 177, 205, 207, 231, 245, 257, 311, 376, 390, 392, 411]}, "(0, 0, ζ)": {"ζ = 0": [0, 0, 0, 121, 136, 136, 152, 152, 176, 207, 230, 230, 271, 309, 396, 396, 409, 409], "ζ = 1/8*": [23, 23, 57, 126, 126, 126, 162, 162, 181, 206, 228, 228, 271, 304, 396, 396, 408, 408], "ζ = 1/4": [45, 45, 105, 112, 112, 136, 176, 176, 197, 210, 223, 223, 270, 291, 397, 397, 407, 407], "ζ = 3/8*": [65, 65, 98, 98, 136, 144, 191, 191, 215, 215, 218, 229, 263, 274, 399, 399, 404, 404], "ζ = 1/2": [82, 82, 82, 82, 146, 146, 204, 204, 204, 204, 242, 242, 254, 254, 401, 401, 401, 401]}}, "density_of_states": {"bin_width_cm-1": 25, "percent_of_modes": [0, 2, 5, 5, 5, 5, 11, 11, 9, 10, 8, 3, 2, 0, 2, 11, 9], "percent_imaginary": 1.4}, "mean_frequency_cm-1": null, "zero_point_energy_meV_per_atom": null, "vibrational_entropy_J_per_K_mol_atoms": null, "isochoric_heat_capacity_J_per_K_mol_atoms": null}, "structure": {"cell": {"a": 3.87, "c": 4.926}, "sites": [["Ni", "2a", 0, 0, 0], ["Ni", "2c", "1/3", "2/3", 0.25], ["Si", "2d", "1/3", "2/3", 0.75]], "relaxed_in": "r²SCAN", "starting_structure": "a calculated one from the Materials Project"}, "ground_state": {"method": "r²SCAN", "program": "our DFT code", "energy_above_hull_meV_per_atom": 50, "magnetic_order": "none"}, "notes_on_the_results": {"notes": ["The imaginary modes weren't calculated again with more k-points, although too few can make one where the bands are steep.", "There are imaginary modes at 3 of the 12 wavevectors that were calculated. The lowest calculated mode is 71i cm⁻¹ at M. It has 86% of its kinetic energy on Ni and 14% on Si. Ni moves furthest. So the crystal, as calculated, would distort at 0 K, unless zero-point motion prevents it. Heat can make such a structure stable, which harmonic phonons can't show.", "The sums over the modes don't count as values, since they need every mode to be real. With every imaginary mode, which is 1.4% of all, taken as a real one of the same size, the sums over the zone give a mean frequency of 225 cm⁻¹, a zero-point energy of 41.9 meV per atom, and at 298 K an entropy of 28.1 and a heat capacity of 22.2 J/(K·mol of atoms). The lowest gap in the spectrum runs from 311 to 365 cm⁻¹.", "The remaining notes are on the crystal's structure and ground state.", "The crystal lies 50 meV per atom above another structure of this formula, a measured one (COD 2310985) in space group Pnma."]}, "run_times": {"this_property": ["Our DFT code, r²SCAN single point, 10 runs: from 9 s (6 atoms, 2,304 k-points) to 4.8 min (12 atoms, 1,152 k-points) on 4 vCPUs, summing to 19 min.", "Our DFT code, r²SCAN single point, 28 runs: from 15 s (6 atoms, 2,304 k-points) to 3.5 min (24 atoms, 576 k-points) on 16 vCPUs, summing to 54 min.", "Our DFT code, r²SCAN single point, 7 runs: from 4 s (12 atoms, 1,152 k-points) to 6 s (24 atoms, 576 k-points) on one H100 GPU, summing to 42 s.", "phonopy, phonon spectrum and thermal properties from given force constants (6 atoms): 2 s on 4 vCPUs (AMD EPYC).", "phonopy, phonon density of states from given force constants (6 atoms): 2 s on 4 vCPUs (AMD EPYC).", "phonopy, phonon dispersion from given force constants (6 atoms): 1 s on 4 vCPUs (Intel Xeon).", "Together these used 16 vCPU-hours and 42 s of an H100."]}}